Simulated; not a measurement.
{"formula": "Ca2SnO4", "space_group": "Pbam", "property": "point defect", "of": {"defect": "interstitial H"}, "method": {"name": "DD-RSH-CAM supercell at one k-point, with the atoms relaxed from where r²SCAN left them after a search in PBEsol, and corrected for its size, with r²SCAN's changes of energy in a larger supercell of 224 atoms", "program": "VASP 6.6.1, with our DFT code for the band gap and the permittivities, and pydefect 0.10.1 for the correction", "known_error": "Hydrogen's levels were 0.13 eV from measured ones on average in eight semiconductors, though in wide gaps it came out deep where a shallow state is also seen; those tests had no larger supercell and no relaxation in the hybrid."}, "notes": ["Charges from +1 to −1 were calculated, in a supercell of 84 atoms whose images lie 11.3 Å apart. There, at one mean-value k-point, away from Γ, VASP relaxed 21 defect structures with PBEsol, and then, with r²SCAN, the best at each charge that the defect held. A relaxation stops, often at its first step in the second functional, once it is predicted to gain under 4 meV more in the first or 8 meV in the second, and that gain is counted. One that runs out of steps may have up to 50 meV left. The size correction (after Kumagai and Oba) uses a static permittivity of 10.6 to 12.8 by axis.", "Only its likeliest places were calculated, so a lower one may have been missed. Only the nearest neighbours are listed, so longer bonds may be left out.", "In our tests on nine oxides of Zn, Cd or main-group metals, DD-RSH-CAM's gap was always wider than the measured one, by 0.7 eV on average. So this gap may be too wide, and levels may lie nearer one edge or both than is given.", "The remaining notes are on the crystal's structure and ground state.", "The gap in r²SCAN is typically 20 to 30% too narrow, by our tests."], "structure": {"cell": {"a": 5.743, "b": 9.717, "c": 3.266}, "sites": [["Ca", "4g", 0.0702, 0.3184, 0], ["Sn", "2b", 0, 0, 0.5], ["O", "4g", 0.2274, 0.0483, 0], ["O", "4h", 0.1357, 0.8073, 0.5]], "relaxed_in": "r²SCAN", "starting_structure": "a measured one from the Crystallography Open Database"}, "values": {"host_band_gap_eV": 5.96, "stable_charges": [1, -1], "transition_levels": [{"charges": "+1/-1", "above_valence_band_eV": 4.76, "below_conduction_band_eV": 1.19}]}, "ground_state": {"method": "r²SCAN", "program": "our DFT code", "energy_above_hull_meV_per_atom": 0, "magnetic_order": "none"}, "notes_on_the_results": {"notes": ["VASP then relaxed the perfect cell and four of the defect's structures in DD-RSH-CAM, on the same lattice. The perfect cell's atoms moved by up to 0.02 Å, which gained 0.23 eV, and the defect's structures were given the same moves beforehand. The valence-band top is the perfect cell's highest level, moved by r²SCAN's step from its k-point to the true top. The gap of 5.96 eV is DD-RSH-CAM's by our DFT code on r²SCAN's structure, plus the 0.10 eV by which relaxing widened it at the cell's k-point. These values leave out spin–orbit coupling, which hardly changes the ground state's gap. DD-RSH-CAM's share of exact exchange falls from 100% at short range to 27% at long range, which is the inverse of the crystal's electronic permittivity, and is half way between at 0.3 Å.", "With r²SCAN, VASP also relaxed the states that are stable or nearly so in a larger supercell, of 224 atoms whose images lie 15.0 Å apart, and corrected them likewise. That changed their energies by 0.00 eV at +1, +0.03 eV at 0 and 0.00 eV at −1. DD-RSH-CAM wasn't run in that cell, and its energies at those charges are given the same changes.", "As the Fermi level rises through the gap, the defect's charge goes from +1 to −1. (+1/−1) lies 4.76 eV above the valence-band top and 1.19 eV below the conduction-band bottom. It takes more than one electron at once (negative U), and there the charge 0 lies 0.74 eV higher.", "Counting from the valence-band top, the study from r²SCAN's energies, in HSE06's gap of 4.5 eV, has (+1/−1) at 3.61 eV. That puts (+1/−1) 0.89 eV below HSE06's conduction-band bottom.", "At a charge of +1, it has 1 O at 0.96 Å. At a charge of −1, it has 4 Ca at 2.31 Å and 4 O at 2.47 Å.", "The defect's own relaxation in DD-RSH-CAM gained 0.04 eV at +1, 0.03 eV at 0 and 0.01 eV at −1.", "From H₂ gas at 1000 K and 1 bar, whatever else that would form, H⁺ costs −2.96 eV with the Fermi level at the valence-band top."]}, "run_times": {"this_property": ["Our DFT code, r²SCAN DFPT permittivity and Born charges with their ground state (14 atoms, 60 k-points, further k-points of its own for the field's response): 21 s on 16 vCPUs (Intel Xeon).", "Our DFT code, RPA@r²SCAN dielectric matrix at one q-point with its ground state (14 atoms, 4 k-points, 760 empty bands, 150 eV screening cutoff): 17 s on 16 vCPUs (AMD EPYC).", "Our DFT code, DD-RSH-CAM single point (14 atoms, 30 k-points): 34 s on 16 vCPUs (AMD EPYC).", "Our DFT code, DD-RSH-CAM's screened stand-in single point with band energies (14 atoms, 30 k-points, bands at 7 k-points): 59 s on 16 vCPUs (AMD EPYC).", "Our DFT code, r²SCAN single point (14 atoms, 60 k-points): 6 s on 4 vCPUs (Intel Xeon 6975P-C).", "Our DFT code, HSE06 single point with band energies (14 atoms, 30 k-points, bands at 7 k-points): 50 s on 16 vCPUs (AMD EPYC).", "Our DFT code, r²SCAN single point with band energies (14 atoms, 135 k-points, bands at 4 k-points): 12 s on 4 vCPUs (AMD EPYC).", "Our DFT code, r²SCAN DFPT Γ-point phonons, permittivity and Born charges with their ground state (14 atoms, 60 k-points, further k-points of its own for the field's response): 73 s on 4 vCPUs (Intel Xeon).", "pydefect, finite-size charge corrections, 28 runs: 2 to 4 s each on 4 vCPUs, summing to 64 s.", "Its runs, timed or not, include those on the perfect crystal, and the semilocal search for the defect's structures."]}}